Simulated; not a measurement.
{"formula": "MgPd2PtO6", "space_group": "Cmmm", "property": "point defect", "of": {"defect": "F on O's site", "site": ["O", "4j", 0, 0.149, 0.5]}, "method": {"name": "HSE06 supercell at one k-point, with the atoms held where r²SCAN left them after a search in PBEsol, and corrected for its size, with a higher spin's energy counted from its closed shell's by a second code", "program": "VASP 6.6.1, with our DFT code for the band gap and the permittivities, our DFT code for the step to the valence-band top, our DFT code for the energy of a higher spin against its closed shell, and pydefect 0.10.1 for the correction", "known_error": "Twenty donors' levels were 0.13 eV from measured ones on average, but the eight deeper than 0.1 eV were 0.3 off and the worst 1.2; those tests had no host whose gap r²SCAN closes. Any check of this hybrid's levels against measurement, here or in the notes, used r²SCAN's step from the supercell's highest filled level to the valence-band top. None was repeated with the hybrid's own step, which is used here. That step is calculated in our DFT code, and is taken to be the same in VASP. None of those checks against measurement had a state whose energy was counted from its closed shell's by a second code, as one is here."}, "caution": "Some of these results are doubtful; see the notes after them.", "structure": {"cell": {"a": 7.094, "b": 9.887, "c": 3.153}, "sites": [["Mg", "2a", 0, 0, 0], ["Pd", "4f", 0.25, 0.25, 0.5], ["Pt", "2b", 0.5, 0, 0], ["O", "4j", 0, 0.149, 0.5], ["O", "8p", 0.2101, 0.3737, 0]], "relaxed_in": "r²SCAN", "starting_structure": "a calculated one from the Open Quantum Materials Database"}, "values": {"host_band_gap_eV": 0.49, "stable_charges": [0, -1], "further_charges_may_be_stable": true, "transition_levels": [{"charges": "0/-1", "above_valence_band_eV": null, "below_conduction_band_eV": null}]}, "ground_state": {"method": "r²SCAN", "program": "our DFT code", "energy_above_hull_meV_per_atom": 39, "magnetic_order": "none"}, "notes_on_the_results": {"notes": ["Charges from +1 to −1 were calculated, in a supercell of 80 atoms whose images lie 9.5 Å apart. There, at one mean-value k-point, away from Γ, VASP relaxed twelve defect structures with PBEsol, and then, with r²SCAN, the best at each charge that the defect held. A relaxation stops, often at its first step in the second functional, once it is predicted to gain under 4 meV more in the first or 8 meV in the second, and that gain is counted. One that runs out of steps may have up to 50 meV left. The size correction (after Kumagai and Oba) uses a static permittivity of 18 to 28 by axis, from our DFT code's perturbation theory with r²SCAN. That functional gives this crystal a direct gap of only 0.07 eV, so the permittivity is a rough one, from a coarse k-mesh that avoids the points of high symmetry. Of two sites it is on the one that is lowest at a charge of +1, by 1.06 eV in PBEsol. Its other charges were started only there, and on another site its levels may differ.", "VASP then ran HSE06 on four of the defect's structures and on the perfect cell, with the atoms held. Those are the states that were stable in r²SCAN or might become so, and the hybrid hasn't tested any other charge. The valence-band top is the perfect cell's highest level, moved by HSE06's own step from its k-point to the true top, and the gap of 0.5 eV is HSE06's by our DFT code. Spin–orbit coupling is left out, and may narrow that gap by up to a few tenths of an eV. The step from the perfect cell's highest filled level to the valence-band top is 0.76 eV, by two HSE06 runs in our DFT code on r²SCAN's structures: the perfect supercell at its one k-point, and the crystal's own cell on a k-mesh. Having only one k-point shifts that level, usually downwards through the exact exchange, and counting the step from it cancels that error.", "As the Fermi level rises through the gap, the defect's charge goes from 0 to −1. (0/−1) isn't settled: at a charge of 0, a further hole may well be held like the one before it, but this method can't show by how much. It isn't known whether the defect can turn positive.", "At a charge of −1, with two unpaired electrons and 59% of the atoms' spin on two Pd, it has 2 Mg at 1.98 Å and 2 Pd at 2.36 Å, where O had 2 Pd at 2.04 Å and 2 Mg at 2.16 Å, and lies 0.5 Å off the site.", "Where a closed shell's last filled and first empty orbitals lay close in energy and were at least partly localised, our DFT code relaxed it in r²SCAN both without spin and as a triplet. For the charge of −1, where they lay 0.07 eV apart, the triplet was then relaxed in VASP too, and there it lies 0.44 eV lower than the closed shell once the spread carriers have moved with the band edges (0.28 eV lower before), and so takes its place. Our DFT code then ran HSE06 on both spins, each held at its own structure in r²SCAN. The higher spin's energy is VASP's for the closed shell plus our DFT code's difference, and its atoms' spins are our DFT code's, by Hirshfeld's partition. In HSE06 the triplet at −1 is 0.98 eV lower than the closed shell, and takes its place. No state with opposed spins and no net moment was sought.", "At a charge of 0, HSE06 leaves a force of 0.7 eV/Å, net of any in the perfect cell, on an atom of a localised state that misses being stable by 0.03 eV, so that state might gain up to some tenths of an eV by relaxing.", "At a charge of −1 the extra electrons spread widely from each of the search's usual starting structures that settled in PBEsol, whose conduction band lies too low. So four distorted starting structures were relaxed again at a k-point where that band lies 0.21 eV higher. None gave a settled structure with those electrons localised in the gap. The triplet at that charge comes from a separate test. A DX centre isn't ruled out.", "These further numbers aren't settled. By HSE06's own states, at +1, 0 and −1, (0/−1) lies 0.02 eV inside the valence band.", "Each charge's spin was chosen at a k-point that splits degenerate levels, and in PBEsol unless another came close there or a triplet was run as above, so a higher one may be the true one. Only the nearest neighbours are listed, so longer bonds may be left out.", "No starting structure put a second electron into the first one's distortion, so a state with two may lie lower than any here, which would deepen its level or add one.", "The remaining notes are on the crystal's structure and ground state.", "In r²SCAN, a gap as narrow as this crystal's is often half the real one, or less.", "Spin–orbit coupling takes the ground state's density of states at the Fermi level from 0.00 to 0.06 per eV per atom."]}, "run_times": {"this_property": ["Our DFT code, r²SCAN single point, 2 runs (10 atoms): 8 s (105 k-points) and 12 s (360 k-points) on 4 vCPUs (AMD EPYC).", "Our DFT code, HSE06 single point with band energies, 2 runs (10 atoms, 150 k-points, bands at 4 k-points): 76 to 77 s each on 16 vCPUs (AMD EPYC).", "Our DFT code, HSE06 single point (10 atoms, 150 k-points): 38 s on 16 vCPUs (AMD EPYC).", "Our DFT code, r²SCAN single point with band energies (10 atoms, 189 k-points, bands at 4 k-points): 9 s on 4 vCPUs (AMD EPYC).", "Our DFT code, r²SCAN DFPT permittivity and Born charges with their ground state (10 atoms, 105 k-points): 1.7 min on 16 vCPUs (AMD EPYC).", "Our DFT code, r²SCAN DFPT Γ-point phonons with their ground state (10 atoms, 105 k-points): 9.4 min on 16 vCPUs (AMD EPYC).", "pydefect, finite-size charge corrections, 19 runs: 2 to 4 s each on 4 vCPUs, summing to 45 s.", "Our DFT code, r²SCAN relaxation of a supercell's atoms, to compare its spins, 2 runs (80 atoms, 1 k-point): 82 s (2 steps) and 7.5 min (spin-polarised, 6 steps) on 4 vCPUs (Intel Xeon).", "Our DFT code, HSE06 single point of a supercell, to compare its spins, 2 runs (80 atoms, 1 k-point): 3.1 min and 5.5 min (spin-polarised) on 4 vCPUs (Intel Xeon).", "Our DFT code, HSE06 single point of the perfect supercell for the step to the valence-band top (80 atoms, 1 k-point): 71 s on 16 vCPUs (Intel Xeon).", "Our DFT code, HSE06 single point with band edges for the step to the valence-band top (10 atoms, 200 k-points): 57 s on 16 vCPUs (Intel Xeon).", "Its runs, timed or not, include those on the perfect crystal, and the semilocal search for the defect's structures."]}}